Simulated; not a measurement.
{"material": "amorphous In₇₅Si₂₅ oxide", "nominal_atomic_percent": {"In": 28.57, "O": 61.9, "Si": 9.52}, "how_its_cells_were_made": "The learned potential PET-MAD-S 1.6 cooled 6 melts of about 98 atoms (starting temperature 3500 to 4200 K) at 78 to 93 K/ps, with its pressure corrected to DFT's, to 45% of their starting temperature, and then to 300 K in a few ps. VASP, in r²SCAN+rVV10 without spin, then relaxed each glass's atoms and volume at 0 K. Springs kept the hot anions from pairing. So fast a quench leaves more disorder than a real glass has, and the composition may really crystallise or unmix.", "cell": "Number 5 of 6. One cell's values scatter about the glass's.", "atoms_in_the_cell": {"In": 28, "O": 62, "Si": 10}, "structure": {"method": "A learned potential's quench, last relaxed in r²SCAN+rVV10 by our DFT code.", "cubic_cell_side_angstrom": 10.792, "positions_angstrom": {"In": [[7.81, 0.56, 2.86], [8.62, 7.1, 2.93], [2.68, 2.89, 9.16], [10.12, 9.79, 4.73], [2.61, 4.76, 6.6], [8.04, 1.96, 5.65], [9.45, 5.66, 5.55], [7.3, 9.91, 10.04], [10.79, 4.78, 8.62], [5.7, 2.51, 8.48], [1.37, 7.2, 4.94], [0.62, 5.72, 1.38], [8.34, 3.57, 0.23], [5.61, 6.3, 5.19], [6.86, 4.04, 3.06], [4.35, 0.32, 2.47], [4.64, 2.63, 5.45], [10.79, 8.89, 8.34], [1.92, 2.41, 1.93], [3.49, 5.29, 3.19], [0.65, 2.45, 5.66], [2.22, 8.48, 1.87], [5.3, 10.08, 5.99], [5.6, 7.54, 8.63], [5.94, 6.45, 0.95], [9.8, 9.53, 1.11], [9.07, 6.86, 10.21], [1.76, 0.11, 10.14]], "O": [[1.52, 2.08, 10.72], [4.49, 3.07, 10.24], [9.98, 4.93, 10.61], [6.27, 5.98, 7.27], [2.07, 9.11, 9.0], [3.47, 0.72, 8.85], [4.13, 2.34, 2.07], [3.72, 0.09, 0.47], [10.57, 6.87, 8.75], [2.18, 4.41, 1.81], [4.12, 8.99, 2.43], [4.06, 3.57, 7.56], [7.66, 5.35, 1.54], [9.39, 2.5, 9.52], [7.02, 8.98, 7.86], [3.69, 10.78, 4.83], [9.02, 9.33, 3.03], [5.13, 4.37, 4.37], [6.56, 2.72, 1.12], [6.05, 10.24, 3.17], [1.55, 8.47, 6.63], [10.01, 7.49, 4.68], [8.3, 0.35, 8.34], [4.25, 8.66, 7.28], [5.38, 1.24, 6.76], [9.97, 7.35, 1.3], [0.09, 0.28, 8.8], [9.76, 1.86, 6.94], [4.46, 6.42, 10.12], [3.38, 6.22, 5.3], [6.83, 8.09, 2.07], [1.19, 3.34, 7.65], [5.99, 0.86, 9.74], [5.2, 9.31, 9.85], [8.84, 5.16, 7.52], [8.83, 2.94, 2.31], [10.16, 5.14, 3.02], [2.62, 3.19, 5.12], [1.04, 0.41, 5.42], [1.0, 9.82, 0.93], [7.0, 4.19, 9.25], [9.51, 9.38, 6.75], [2.06, 4.86, 9.68], [5.75, 8.38, 4.79], [5.04, 6.79, 3.02], [7.4, 10.61, 5.85], [2.25, 0.6, 2.91], [0.49, 2.7, 3.43], [1.47, 9.21, 3.95], [6.93, 3.43, 6.8], [9.43, 3.59, 4.92], [2.03, 7.04, 0.25], [1.85, 6.74, 2.95], [9.25, 9.0, 9.9], [7.06, 7.26, 10.12], [2.82, 6.77, 8.25], [7.61, 5.82, 4.41], [0.69, 5.52, 6.12], [8.23, 0.12, 0.85], [6.64, 2.15, 4.06], [9.28, 0.89, 4.29], [4.95, 4.67, 1.58]], "Si": [[2.72, 8.34, 7.73], [5.57, 8.49, 3.1], [2.85, 6.27, 9.86], [7.28, 4.73, 7.73], [9.93, 3.56, 3.33], [4.57, 0.04, 9.88], [2.14, 10.67, 4.37], [5.01, 3.17, 0.96], [9.67, 1.32, 8.48], [8.06, 9.97, 7.16]]}}, "density": {"method": "The volume that VASP's r²SCAN+rVV10 gave after the learned potential's quench.", "known_error": "It was 4% from the measured density (root mean square) in 45 oxide glasses and dense films.", "g_per_cm3": 5.93}, "thermal_conductivity": {"method": "Calculated by the harmonic theory of Allen and Feldman, in r²SCAN+rVV10 without spin, by our plane-wave PAW DFT code. That relaxed the cell's atoms again at its volume, to 0.003 eV/Å, and found its force constants by perturbation theory, at 500 eV and Γ. They were interpolated to 4×4×4 wavevectors, with the long-ranged forces of the Born charges. A mode's diffusivity sums its couplings to the others by the heat flux, and we gave that sum's delta function a Gaussian's standard deviation of 1.1 meV, which is four spacings of the lower half of the modes. The modes have Bose–Einstein statistics, and the structure is frozen at every temperature. Anharmonicity, the long free paths of sound waves, any electrons' heat and a film's interfaces are left out.", "known_error": "It usually reads low, and it failed its check on films. For about 55 bulk oxide glasses at room temperature, it gave a median 0.8 of the measured value, and 0.65 to 1.1 for eight in ten. About a quarter of those were measured as diffusivities, which we multiplied by our own heat capacities. For 19 oxide and nitride films the median was 0.8 too, but that range was 0.5 to 1.6, and it predicted the changes between one laboratory's films no better than assuming none. In–Zn and In–Ga–Zn oxides read 0.45 to 0.75, and no oxide of Hf or Zr could be checked. Other temperatures are nearly unchecked, and the cold values can be much lower still, as Si₃N₄'s was at 100 K.", "cautions": ["Some of these results are doubtful; see the notes after them."], "at_300_k_w_per_m_k": 0.727, "along_x_y_and_z_at_300_k_w_per_m_k": [0.751, 0.754, 0.677], "by_temperature_w_per_m_k": {"100 K": 0.42, "150 K": 0.547, "200 K": 0.631, "250 K": 0.687, "300 K": 0.727, "400 K": 0.777, "500 K": 0.805, "600 K": 0.823}, "notes_on_the_results": {"cautions": ["In this cell, some interpolated modes away from Γ are imaginary, and are left out."]}}, "dielectric_response": {"method": "Perturbation theory in r²SCAN+rVV10 by our DFT code, on a shifted 2×2×2 mesh, with the ions' part from the harmonic modes at Γ. One soft mode can dominate that part in a cell.", "known_error": "These weren't themselves checked against measurements. In 356 oxide cells both constants were a median 2% above those of a method in VASP, whose static constant erred by about 25% against measured oxides. That one was 1.6 to 1.8 times too high for five of nine films with much La or Zr, and only 0.4 to 0.6 of the four highest measured constants, those of Nb₂O₅, SrTa₂O₆, LaLuO₃ and a bismuth borate.", "electronic_dielectric_constant": 3.83, "static_dielectric_constant": 14.4, "mean_born_charges_e": {"In": 3.3, "O": -2.02, "Si": 3.25}}, "run_times": ["r²SCAN+rVV10 relaxation, perturbation theory with a field and Allen–Feldman sums in our DFT code (100 atoms): 514 s on 16 vCPUs (AMD EPYC)."]}